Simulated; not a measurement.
{"formula": "ScTeI", "space_group": "Pmmn", "property": "orbital make-up of the electronic states", "method": {"name": "r²SCAN+rVV10, with Löwdin's projections of the states", "program": "our DFT code", "known_error": "In our tests on 61 crystals, our DFT code and VASP agreed within 0.05 eV on a centre and 1 point on a share nine times in ten, but another choice of orbitals often changes a share by 10 to 60% of itself, and typically moves a centre by 0.1 eV, or by 0.3 for an early metal's d and 0.7 for a metal's p."}, "notes": ["Our DFT code projects the states on free atoms' orbitals, made orthogonal by Löwdin's method, and our own script averages over energy, so counts and shares are approximate.", "A shell's centre is the mean energy of the middle 80% of its filled states, over all its element's atoms, and its marks are the means around their 10% and 90% points. Its count includes its share of the bonds, so a formally empty shell has one too.", "Energies are from the valence-band top, and states are counted down to −17 eV. A shell may have gaps between its marks, so its centre is a mean and needn't be a level. Weight in a distant band can pull a mark far out, and the centre too.", "The shares of the highest filled and the lowest empty state are means over any states that are degenerate with them. Those within 0.3 eV can differ, since a flatter band nearby can outweigh that state.", "The rest of the states lies in shells that aren't named, such as most elements' outer s, or in no orbital, as between the atoms. Most metals' empty p shells aren't projected on, so their neighbours' counts and shares take in part of that weight.", "The d shell of Sc is wide enough to take in part of the neighbours' states, so its weight in the filled states can be too high.", "These states are calculated without spin–orbit coupling, which would split I 5p and Te 5p.", "The remaining notes are on the crystal's structure and ground state.", "With spin–orbit coupling a gap in r²SCAN+rVV10 is usually too narrow, so it needn't be nearer the real one than the gap without."], "caution": "The crystal's structure or ground state is in some doubt; see the notes after the results.", "structure": {"origin_choice": 2, "cell": {"a": 4.083, "b": 5.824, "c": 8.488}, "sites": [["Sc", "2a", 0.25, 0.25, 0.1288], ["Te", "2b", 0.25, 0.75, 0.1158], ["I", "2b", 0.25, 0.75, 0.6305]], "relaxed_in": "r²SCAN+rVV10", "starting_structure": "a calculated one, made by putting other elements into a structure from the Materials Project or the Crystallography Open Database and relaxing it with the learned potential PET-OMat"}, "values": {"filled_shells": {"Sc 3d": {"electrons_per_atom": 1.7, "centre_eV": null, "lower_mark_eV": null, "upper_mark_eV": -1.2}, "Te 5s": {"electrons_per_atom": 1.8, "centre_eV": -10.73, "lower_mark_eV": -11.2, "upper_mark_eV": -9.7}, "Te 5p": {"electrons_per_atom": 4.6, "centre_eV": -2.28, "lower_mark_eV": -3.9, "upper_mark_eV": -0.9}, "I 5p": {"electrons_per_atom": 5.3, "centre_eV": -2.62, "lower_mark_eV": -3.9, "upper_mark_eV": -1.3}}, "shares_within_0.3_eV_of_the_valence_band_top_percent": {"Te 5p": 65, "I 5p": 19, "Sc 3d": 14, "the rest": 1}, "shares_within_0.3_eV_of_the_conduction_band_bottom_percent": {"Sc 3d": 85, "Te 5p": 5, "I 5p": 4, "the rest": 5}, "shares_of_the_highest_filled_state_percent": {"Te 5p": 68, "I 5p": 22, "Sc 3d": 9, "the rest": 1}, "shares_of_the_lowest_empty_state_percent": {"Sc 3d": 86, "Te 5p": 6, "I 5p": 3, "the rest": 5}}, "ground_state": {"method": "r²SCAN+rVV10", "program": "our DFT code", "energy_above_hull_meV_per_atom": 5, "magnetic_order": "none"}, "notes_on_the_results": {"notes": ["Part of Sc 3d lies far down, among the s bands, which pull its lower mark down to −7.0 eV, and can pull its centre too, which comes out at −2.48 eV, so neither is given as a value.", "The remaining notes are on the crystal's structure and ground state.", "At its size, the gap in r²SCAN+rVV10 is typically 20 to 40% too narrow, by our tests, and can be under half the real one."]}, "run_times": {"this_property": ["Our DFT code, r²SCAN+rVV10 single point with density of states (6 atoms, 140 k-points, 980-point k-mesh for the density of states): 14 s on 16 vCPUs (AMD EPYC)."]}}